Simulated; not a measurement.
{"formula": "Sc6Co2Si", "space_group": "Immm", "property": "plasma frequency and Fermi velocity", "method": {"name": "r²SCAN", "program": "The DFT code and BoltzTraP2 26.3.1", "known_error": "In our tests on 28 metals, its plasma frequencies missed the measured ones by 13% in the median and were mostly too high, most of all in the magnets Fe and FeSn, at 1.7 and 2.6 times the measured."}, "notes": ["BoltzTraP2 interpolated the bands from 125 irreducible k-points. The sums over the Fermi surface are at 300 K, without spin–orbit coupling. The plasma frequency is Drude's, unscreened. All electrons are taken to have one mean free path λ, which isn't calculated. Correlations that make electrons heavier are left out.", "The remaining notes are on the crystal's structure and ground state.", "r²SCAN puts the magnetic metals Cr, Fe and Co too low in energy beside many of their compounds, so one that has been made can seem unstable, most of all where that element is among its competing phases."], "structure": {"cell": {"a": 8.692, "b": 8.708, "c": 9.04}, "sites": [["Sc", "8l", 0, 0.3001, 0.2386], ["Sc", "8m", 0.1922, 0, 0.1738], ["Sc", "8n", 0.2771, 0.3183, 0], ["Co", "4g", 0, 0.1626, 0], ["Co", "4i", 0, 0, 0.3798], ["Si", "2b", 0, 0.5, 0.5], ["Si", "2d", 0.5, 0, 0.5]], "relaxed_in": "r²SCAN", "starting_structure": "a calculated one from the Alexandria database"}, "values": {"plasma_frequency_eV": 1.55, "rms_fermi_velocity_1e5_m_per_s": 2.05, "resistivity_times_mean_free_path_1e-16_ohm_m2": 45.7, "lowest_plasma_frequency_eV": 1.12, "highest_plasma_frequency_eV": 1.73, "resistivity_times_mean_free_path_along_best_axis_1e-16_ohm_m2": 35.0, "resistivity_times_mean_free_path_along_worst_axis_1e-16_ohm_m2": 83.0}, "ground_state": {"method": "r²SCAN", "program": "dft", "energy_above_hull_meV_per_atom": 37, "magnetic_order": "none"}, "notes_on_the_results": {"notes": ["The plasma frequency is 1.73 eV along a, 1.72 along c and 1.12 along b, with a root mean square of 1.55. On their own k-mesh, these sums have 0.41 states per eV and atom at the Fermi level.", "The resistivity times λ is 35.0 × 10⁻¹⁶ Ω m² along a, 39.9 along c and 83.0 along b, with a harmonic mean of 45.7."]}, "run_times": {"this_property": ["r²SCAN single point with band energies, 3 runs (18 atoms, 5×5×5 k-mesh): from 11 s (bands at 46 k-points) to 37 s (bands at 320 k-points) on 16 vCPUs (AMD EPYC), summing to 66 s.", "BoltzTraP2, band interpolation and Boltzmann transport, 2 runs (18 atoms, 9 bands): 3 s (46 irreducible k-points) and 4 s (125 irreducible k-points) on 4 vCPUs (AMD EPYC).", "Together these used 18 vCPU-minutes."]}}